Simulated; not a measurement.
{"formula": "CdIn2Se4", "space_group": "Fd-3m", "property": "band gap under pressure", "method": {"name": "r²SCAN+rVV10, from cells of slightly less and more volume with the shape and atoms relaxed, at 0 K", "program": "dft", "known_error": "In our tests of r²SCAN on nine mostly stiff crystals without moments, the gap's dE/d ln V was on average 1.0 eV from the measured one and its dE/dP 7 meV per GPa, though a soft crystal's error per GPa can be many times that."}, "caution": "The crystal's structure or ground state is in some doubt; see the notes after the results.", "values": {"gap_slope_with_pressure_meV_per_GPa": 83.2, "gap_slope_with_log_volume_eV": -5.28, "least_direct_gap_slope_with_log_volume_eV": -5.87, "hydrostatic_bulk_modulus_GPa": 63.5}, "structure": {"origin_choice": 2, "cell": {"a": 11.384}, "sites": [["Cd", "8a", 0.125, 0.125, 0.125], ["In", "16d", 0.5, 0.5, 0.5], ["Se", "32e", 0.259, 0.259, 0.259]], "relaxed_in": "r²SCAN+rVV10", "starting_structure": "a calculated one from the Materials Project"}, "ground_state": {"method": "r²SCAN+rVV10", "program": "dft", "energy_above_hull_meV_per_atom": 0, "band_gap_eV": 0.79, "magnetic_order": "none"}, "notes_on_the_results": {"notes": ["With 2% less and more volume (steps of 0.02 in ln V), and the shape and atoms relaxed, the pressure changes by +1.33 and −1.21 GPa, which is a bulk modulus of 63.5 GPa.", "The r²SCAN+rVV10 gap changes by +107 meV when squeezed and by −104 meV when stretched, so dE/d ln V is −5.28 eV and dE/dP is 83.2 meV per GPa.", "The least direct gap changes by +119 meV when squeezed and by −116 meV when stretched, so its dE/d ln V is −5.87 eV and its dE/dP is 92.4 meV per GPa.", "The remaining notes are on the crystal's structure and ground state.", "At its size, the gap in r²SCAN+rVV10 is typically 20 to 40% too narrow, by our tests, and can be under half the real one."]}, "run_times": {"this_property": ["r²SCAN+rVV10 relaxation in a fixed cell, 3 runs (14 atoms, 5×5×5 k-mesh): from 7 s (3 steps) to 16 s (2 steps) on 16 vCPUs, summing to 36 s.", "r²SCAN+rVV10 single point with band energies, 3 runs (14 atoms, 4×4×4 k-mesh, bands at 10 k-points): 19 to 21 s each on 4 vCPUs (Intel Xeon), summing to 61 s.", "Together these used 14 vCPU-minutes."]}}